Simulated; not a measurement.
{"fragment": "Ni(dmap)", "formula": "NiC5H12NO", "abbreviations": {"dmap": "1-dimethylamino-2-propoxide, C5H12NO"}, "face": "Ni(111)", "about": "Part of a network of reactions for the thermal atomic layer deposition of Ni on itself. The slab was cut from the crystal at rev-vdW-DF2's lattice (a = 3.497 Å), and is 6.1 Å thick, with its lowest 50% of atoms held. It's a magnet in rev-vdW-DF2, with up to 0.7 μB on an atom, and the learned potentials that proposed its structures take no spin. In rev-vdW-DF2's tests of this slab with Cl, CO and an adatom, a finer k-mesh than the energies' moved an energy of adsorption by up to 0.01 eV (0.8%), a wider cell (where the site was the same) by 0.007 eV (0.4%), and more held layers by 0.01 eV (0.6%), where the percentages are of those energies' mean size. r²SCAN+rVV10 makes the clean slab a stronger magnet than rev-vdW-DF2 does (0.81 μB an atom against 0.65), and can stand apart on it: counted from CH₄ and H₂, it puts a C atom 0.48 eV higher, against at most 0.13 on the pure metals without spin.", "method": "Plane-wave PAW DFT. rev-vdW-DF2 made the structures and vibrations, from starts that learned potentials proposed, and r²SCAN+rVV10, optB88-vdW and RPBE are single points on those structures. optB88-vdW is close kin to rev-vdW-DF2, so their agreement shows little, and RPBE has no dispersion, so it binds large fragments too weakly. A star marks what is adsorbed. Each fragment is alone in its cell on a clean face, where a film that grows is crowded and rough. Energies are electronic, with no zero-point energy unless they say so. The slab is Ni64, with its lowest 32 atoms held, in a cell of 0.85 nm² by 25 Å, with a dipole correction. Its k-mesh is 2×2 shifted for structures and 3×3 shifted for energies, which are extrapolated from a Gaussian smearing of 0.2 eV. Each energy had a search for lower electronic states. rev-vdW-DF2's also tested for a magnet, and the other methods have spin only where it found one. Free molecules and solids were relaxed in rev-vdW-DF2 too, in cells and meshes of their own, and each method has one cutoff for them and the slab. Atoms count as bonded within 1.22 times the sum of their covalent radii plus 0.1 Å, and hollows of different stacking aren't told apart. Wavenumbers are with the slab held still, so by the reduced mass the stretch of a bond to one of its atoms is too low, by up to about half where that atom is much the lighter.", "search": "The learned potential PET-MAD relaxed 112 starts, which were made by docking it at random sites. It then tried 96 changes to the lowest. Another learned potential relaxed 144 more starts. DFT relaxed 5 of the proposed structures.", "known_errors": ["Against 9 binding energies of H, O and small molecules on Ru, Rh and Ir, derived from measurements, the mean absolute error was 0.33 eV (29% of the mean size) in rev-vdW-DF2, 0.49 (43%) in r²SCAN+rVV10, 0.33 (29%) in optB88-vdW and 0.29 (25%) in RPBE. In rev-vdW-DF2, all of them were too strong. RPBE's error is mostly that of NH₃ and two alkanes, which it binds too weakly or not at all. In rev-vdW-DF2, 7 differences between them of over 0.2 eV (0.61 on average) were 25% off, and 100% had the right sign. So rev-vdW-DF2 missed our pass mark (0.2 eV and 25%, with differences under 50% off and 85% right in sign). Trends between faces are barely tested. No measured case had a halogen, a precursor or a large ligand, or was on Mo or a compound.", "In all 26 whole reactions that were checked against tabulated enthalpies (of metal halides, carbonyls and RuO₄), all four methods put the way from the gaseous precursor to the film too far uphill, by a mean 1.6 to 1.9 eV a molecule (47% to 57% of the mean size). Their spread doesn't show this error, and how it's shared among the steps is unknown.", "A random 75 early fragments were searched again, about three times as hard and from another seed. In rev-vdW-DF2 that found a state over 0.1 eV lower (3% of a mean formation energy) in 6 of them, by at most 0.8 eV. The larger ones among them had had about 50 to 65 starts on PET-MAD, where later ones have 112."], "formation_energy_eV": {"reaction": "Ni(solid) + 5 CH4(g) + H2O(g) + NH3(g) → Ni(dmap)* + 6.5 H2(g)", "rev-vdW-DF2": 3.97, "r²SCAN+rVV10": 4.16, "optB88-vdW": 3.71, "RPBE": 6.25, "range": "2.54 eV, 56% of their mean size (0.45 eV without RPBE)", "signs": "agree"}, "in_rev-vdW-DF2": {"bonded": "Ni to 3 Ni; O to 1 Ni", "bonds_to_the_slab_Å": {"Ni1–Ni(s)": [2.27, 2.29, 2.54], "O8–Ni(s)": [1.95]}, "own_bonds_Å": {"C2–C6": 1.52, "Ni1–O8": 1.93, "C6–O8": 1.43, "C6–C9": 1.53, "Ni1–N12": 2.03, "C9–N12": 1.49, "N12–C13": 1.48, "N12–C17": 1.48}, "bader_charge_e": 0.01, "bader_charges_e": {"Ni1": 0.43, "C2": 0.02, "C6": 0.49, "O8": -1.0, "C9": 0.29, "N12": -0.94, "C13": 0.29, "C17": 0.31}, "work_function_eV": {"clean": 5.33, "with_it": 3.55}, "d_band_centre_of_the_bonded_atoms_when_clean_eV": -1.46, "moment_of_the_cell_μB": {"clean": 41.45, "with_it": 42.23}, "largest_move_of_a_slab_atom_Å": 0.22, "wavenumbers_cm-1": "48 56 58 89 116 137 145 187 198 227 240 247 271 287 313 353 410 467 479 516 563 816 838 893 911 976 1003 1043 1063 1082 1103 1153 1171 1225 1251 1279 1299 1339 1350 1388 1408 1421 1423 1425 1433 1437 1446 1448 2815 2880 2886 2904 2922 2978 2987 2992 2996 3003 3027 3037", "poses_and_their_eV_above_it_on_the_structures_mesh": [["Ni to 3 Ni; O to 1 Ni", 0.0], ["Ni to 3 Ni; O to 3 Ni", 0.09], ["Ni to 3 Ni; O to 3 Ni", 0.13]], "structure_Å": "Ni1 0.00 0.00 1.79; C2 -2.84 -2.39 3.62; H3 -2.70 -3.17 4.38; H4 -3.42 -2.82 2.79; H5 -3.41 -1.55 4.05; C6 -1.50 -1.89 3.09; H7 -0.95 -2.74 2.63; O8 -1.70 -0.86 2.12; C9 -0.65 -1.25 4.19; H10 -0.40 -1.97 4.99; H11 -1.22 -0.42 4.62; N12 0.61 -0.68 3.60; C13 1.64 -1.73 3.47; H14 2.52 -1.31 2.97; H15 1.27 -2.55 2.85; H16 1.93 -2.11 4.47; C17 1.13 0.42 4.43; H18 2.04 0.82 3.97; H19 1.36 0.07 5.46; H20 0.38 1.23 4.49; Ni(s) 0.46 -1.22 -0.07; Ni(s) -0.84 1.04 -0.06; Ni(s) 1.62 0.96 0.08; Ni(s) -2.05 -1.16 0.22"}, "run_times": ["a search for a fragment's poses with the learned potential PET-MAD (84 atoms): 771 s on 16 vCPUs (Intel Xeon).", "relaxations with a learned potential, and not DFT (84 atoms): 26 s on one shared H100.", "rev-vdW-DF2 relaxation of a slab, 6 runs (64 to 84 atoms): 78 to 794 s each on 16 vCPUs (AMD EPYC, Intel Xeon).", "rev-vdW-DF2 single point on a slab, with a search for lower electronic states, 4 runs (64 to 84 atoms): 123 to 237 s each on 16 vCPUs (AMD EPYC).", "r²SCAN+rVV10 single point on a slab, with a search for lower electronic states, 2 runs (64 to 84 atoms): 679 to 859 s each on 16 vCPUs (AMD EPYC, Intel Xeon).", "optB88-vdW single point on a slab, with a search for lower electronic states, 2 runs (64 to 84 atoms): 189 to 463 s each on 16 vCPUs (AMD EPYC, Intel Xeon).", "RPBE single point on a slab, with a search for lower electronic states, 2 runs (64 to 84 atoms): 187 to 311 s each on 16 vCPUs (Intel Xeon).", "rev-vdW-DF2 force constants of an adsorbate by finite differences in the DFT code, 4 runs (84 atoms): 1,350 to 2,263 s each on 16 vCPUs (Intel Xeon)."]}